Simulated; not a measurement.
{"formula": "Cr2RuSe4", "space_group": "P-1", "property": "electric field gradients and quadrupole couplings", "method": {"name": "r²SCAN", "program": "dft", "known_error": "In our tests on 74 crystals, none a known magnet or with a U, 83 quadrupole couplings lay typically 10% from the measured ones, but small ones can be far off, and in four salts with nearly degenerate d orbitals Fe's Mössbauer splittings were mostly 1.6 to 3 times too large."}, "notes": ["The gradients are for atoms at rest. Vzz is the tensor's principal value of largest size. A coupling is the size of eQVzz/h, for the isotope's tabulated quadrupole moment Q (Stone, IAEA, INDC(NDS)-0833, 2021). A site's number counts its element's sites in the structure's order.", "The gradients are those of the magnetic state, whose order, uneven filling of the orbitals or slight distortion can give a site a gradient or an asymmetry that the structure's symmetry forbids. Where it makes a site's atoms differ, the largest is given. An NQR line leaves out the hyperfine field of that order, which would split it.", "The remaining notes are on the crystal's structure and ground state.", "r²SCAN can choose the wrong magnetic order, or give one to a crystal that really has none."], "caution": "Some of these results are doubtful; see the notes after them.", "values": {"sites": {"Cr1": {"Vzz_1e21_V_per_m2": 1.71, "asymmetry": 0.89, "Vzz_axis": "at 76° to its shortest bond (to Se)", "isotope": "53Cr", "quadrupole_coupling_size_MHz": 6.2, "highest_NQR_line_MHz": 3.48}, "Cr2": {"Vzz_1e21_V_per_m2": -2.01, "asymmetry": 0.29, "Vzz_axis": "towards a neighbouring Se", "isotope": "53Cr", "quadrupole_coupling_size_MHz": 7.3, "highest_NQR_line_MHz": 3.7}, "Ru": {"Vzz_1e21_V_per_m2": 7.27, "asymmetry": 0.37, "isotope": "101Ru", "quadrupole_coupling_size_MHz": 80.9, "highest_NQR_line_MHz": 23.7}, "Se1": {"Vzz_1e21_V_per_m2": -14.3, "asymmetry": 0.42}, "Se2": {"Vzz_1e21_V_per_m2": 8.53, "asymmetry": 0.41}, "Se3": {"Vzz_1e21_V_per_m2": 11.2, "asymmetry": 0.43}, "Se4": {"Vzz_1e21_V_per_m2": 7.38, "asymmetry": 0.99}}}, "structure": {"cell": {"a": 6.679, "b": 6.687, "c": 6.516, "alpha": 93.64, "beta": 93.17, "gamma": 93.17}, "sites": [["Cr", "2i", 0.0915, 0.2827, 0.4469], ["Cr", "2i", 0.2836, 0.9556, 0.5979], ["Ru", "2i", 0.0484, 0.9141, 0.2468], ["Se", "2i", 0.1219, 0.7837, 0.8764], ["Se", "2i", 0.2279, 0.6325, 0.3863], ["Se", "2i", 0.2774, 0.2817, 0.7811], ["Se", "2i", 0.368, 0.1268, 0.2759]], "relaxed_in": "r²SCAN", "starting_structure": "a guess, made by putting other elements into another crystal's structure, and relaxing or resizing it with learned potentials"}, "ground_state": {"method": "r²SCAN", "program": "dft", "energy_above_hull_meV_per_atom": 106, "magnetic_order": "antiferromagnetic"}, "notes_on_the_results": {"notes": ["By Löwdin's projections, Cr1's d orbitals hold 4.95 electrons, and dxy + dx²−y² − (dxz + dyz)/2 − dz² is +0.03, with z along the axis of Vzz; Cr2's d orbitals hold 4.95 electrons, and dxy + dx²−y² − (dxz + dyz)/2 − dz² is −0.03, with z along the axis of Vzz. These counts move charge from anions to cations, so they compare only between sites with like neighbours, and to about 0.03 electron. A positive imbalance makes Vzz more positive, but uneven p orbitals, which aren't counted, often outweigh it.", "Where the asymmetry is near 1, Vzz's sign and axis say little.", "The remaining notes are on the crystal's structure and ground state.", "Calculated moments can open a gap as narrow as this crystal's in one that is really a metal, as r²SCAN's do in TaSe₂, though a real gap may also be wider."]}, "run_times": {"this_property": ["r²SCAN single point with electric field gradients (28 atoms, 64 k-points, spin-polarised): 88 s on 16 vCPUs (AMD EPYC).", "r²SCAN single point (28 atoms, 64 k-points, spin-polarised): 2.2 min on 16 vCPUs (AMD EPYC).", "Together these used 59 vCPU-minutes."]}}